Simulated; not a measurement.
{"formula": "CdTiO3", "space_group": "R-3", "property": "Bader charges", "method": {"name": "r²SCAN, with Bader's analysis of the density", "program": "our DFT code", "known_error": "In our tests on over 100 crystals, our DFT code's and VASP's mean charges of an element differed by 0.01 e in the median, and by about 0.3 e at most, in perchlorates, where our DFT code's match a calculation with all the electrons."}, "notes": ["A Bader charge is not an oxidation state: in a salt it's usually smaller, and in an alloy it also counts how the atoms share the space.", "Our own script averages the atoms' charges, and gives any maximum of the density on a bond between two like atoms of a non-metal or metalloid to those atoms.", "The remaining notes are on the crystal's structure and ground state.", "In a wide-gap oxide of Ti, V, Nb, Ta, Mo or W, the gap in r²SCAN is typically 0 to 15% below the measured edge of absorption, by our tests."], "values": {"mean_charges_e": {"Cd": 1.36, "Ti": 2.32, "O": -1.23}, "mean_basin_volumes_Å3": {"Cd": 14.0, "Ti": 7.0, "O": 12.7}}, "structure": {"cell": {"a": 5.247, "c": 14.866}, "sites": [["Cd", "6c", 0, 0, 0.1368], ["Ti", "6c", 0, 0, 0.3505], ["O", "18f", 0.0112, 0.3896, 0.9259]], "relaxed_in": "r²SCAN", "starting_structure": "a calculated one from the Materials Project"}, "ground_state": {"method": "r²SCAN", "program": "our DFT code", "energy_above_hull_meV_per_atom": 0, "magnetic_order": "none"}, "run_times": {"this_property": ["Our DFT code, r²SCAN single point with Bader charges (10 atoms, 7×7×7 k-mesh): 14 s on 4 vCPUs (AMD EPYC)."]}}